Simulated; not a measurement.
{"formula": "Bi4MgO9", "space_group": "P2/c", "property": "electric field gradients and quadrupole couplings", "method": {"name": "r²SCAN", "program": "dft", "known_error": "In our tests on 74 crystals, 83 quadrupole couplings of various elements lay typically 10% from the measured ones, and within 25% four times in five, though small ones can be far off."}, "notes": ["The gradients are for atoms at rest. Vzz is the tensor's principal value of largest size. A coupling is the size of eQVzz/h, for the isotope's tabulated quadrupole moment Q (Stone, IAEA, INDC(NDS)-0833, 2021, and for Bi arXiv:2503.19488). A site's number counts its element's sites in the structure's order. The gradients are calculated with harder PAW data than usual, which can change the gradients at elements other than Bi by about a tenth.", "Spin–orbit coupling is left out, which can move the gradients at and beside Bi. In our tests it moved some heavy elements' by next to nothing, and Bi's in Bi₂Se₃ by over half.", "The remaining notes are on the crystal's structure and ground state.", "The gap in r²SCAN is typically 20 to 30% too narrow, by our tests."], "caution": "Some of these results are doubtful; see the notes after them.", "values": {"sites": {"Bi1": {"Vzz_1e21_V_per_m2": -23.9, "asymmetry": 0.11, "Vzz_axis": "at 13° to its shortest bond (to O)", "isotope": "209Bi", "quadrupole_coupling_size_MHz": 244, "highest_NQR_line_MHz": 40.6}, "Bi2": {"Vzz_1e21_V_per_m2": -24.4, "asymmetry": 0.91, "Vzz_axis": "at 74° to its shortest bond (to O)", "isotope": "209Bi", "quadrupole_coupling_size_MHz": 249, "highest_NQR_line_MHz": 38.5}, "Mg": {"Vzz_1e21_V_per_m2": -2.32, "asymmetry": 0.11, "isotope": "25Mg", "quadrupole_coupling_size_MHz": 11.2, "highest_NQR_line_MHz": 3.34}, "O1": {"Vzz_1e21_V_per_m2": 9.89, "asymmetry": 0.72, "isotope": "17O", "quadrupole_coupling_size_MHz": 6.12, "highest_NQR_line_MHz": 1.69}, "O2": {"Vzz_1e21_V_per_m2": -9.82, "asymmetry": 0.46, "isotope": "17O", "quadrupole_coupling_size_MHz": 6.08, "highest_NQR_line_MHz": 1.76}, "O3": {"Vzz_1e21_V_per_m2": 13.2, "asymmetry": 0.54, "isotope": "17O", "quadrupole_coupling_size_MHz": 8.15, "highest_NQR_line_MHz": 2.33}, "O4": {"Vzz_1e21_V_per_m2": 8.65, "asymmetry": 0.77, "isotope": "17O", "quadrupole_coupling_size_MHz": 5.35, "highest_NQR_line_MHz": 1.47}, "O5": {"Vzz_1e21_V_per_m2": 9.59, "asymmetry": 0.28, "isotope": "17O", "quadrupole_coupling_size_MHz": 5.94, "highest_NQR_line_MHz": 1.75}}}, "structure": {"cell": {"a": 8.258, "b": 5.659, "c": 11.153, "beta": 130.19}, "sites": [["Bi", "4g", 0.2007, 0.1928, 0.0534], ["Bi", "4g", 0.3741, 0.2682, 0.8515], ["Mg", "2e", 0, 0.2687, 0.25], ["O", "2f", 0.5, 0.0618, 0.25], ["O", "4g", 0.1282, 0.1391, 0.6141], ["O", "4g", 0.1875, 0.3842, 0.2022], ["O", "4g", 0.2405, 0.0095, 0.4132], ["O", "4g", 0.2566, 0.4631, 0.9566]], "relaxed_in": "r²SCAN", "starting_structure": "a calculated one from the Materials Project"}, "ground_state": {"method": "r²SCAN", "program": "dft", "energy_above_hull_meV_per_atom": 68, "magnetic_order": "none"}, "notes_on_the_results": {"notes": ["By Löwdin's projections, Bi1's p orbital along the axis of Vzz holds 0.57 electrons, and the two across it 0.56 each on average; Bi2's p orbital along the axis of Vzz holds 0.60 electrons, and the two across it 0.52 each on average. These counts move charge from anions to cations, so they compare only between sites with like neighbours, and to about 0.03 electron. In our tests an imbalance of under 0.2 electron followed the gradient poorly.", "Where the asymmetry is near 1, Vzz's sign and axis say little."]}, "run_times": {"this_property": ["r²SCAN single point with electric field gradients (28 atoms, 100 k-points, 800 eV cutoff): 37 s on 16 vCPUs (AMD EPYC).", "r²SCAN single point (28 atoms, 100 k-points): 20 s on 16 vCPUs (AMD EPYC).", "Together these used 15 vCPU-minutes."]}}